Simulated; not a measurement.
{"formula": "Rb2ZnCoF6", "space_group": "Fm-3m", "property": "electric field gradients and quadrupole couplings", "method": {"name": "r²SCAN+U (U = 2.3 eV on Co)", "program": "dft", "known_error": "In our tests on 74 crystals, none a known magnet or with a U, 83 quadrupole couplings lay typically 10% from the measured ones, but small ones can be far off, and in four salts with nearly degenerate d orbitals Fe's Mössbauer splittings were mostly 1.6 to 3 times too large."}, "notes": ["The gradients are for atoms at rest. Vzz is the tensor's principal value of largest size. A coupling is the size of eQVzz/h, for the isotope's tabulated quadrupole moment Q (Stone, IAEA, INDC(NDS)-0833, 2021).", "The gradients are those of the magnetic state, whose order, uneven filling of the orbitals or slight distortion can give a site a gradient or an asymmetry that the structure's symmetry forbids. Where it makes a site's atoms differ, the largest is given. An NQR line leaves out the hyperfine field of that order, which would split it.", "The remaining notes are on the crystal's structure and ground state.", "In our tests on five chlorides and bromides, the gap in r²SCAN with a U was up to 1.5 eV too narrow. We have tested no fluoride, whose gap may be several eV too narrow.", "r²SCAN+U can choose the wrong magnetic order, or give one to a crystal that really has none.", "With a U, an order of the d orbitals can distort a crystal far more than it really does."], "caution": "The crystal's structure or ground state is in some doubt; see the notes after the results.", "structure": {"cell": {"a": 8.232}, "sites": [["Rb", "8c", 0.25, 0.25, 0.25], ["Zn", "4a", 0, 0, 0], ["Co", "4b", 0.5, 0.5, 0.5], ["F", "24e", 0.2491, 0, 0]], "relaxed_in": "r²SCAN+U (U = 2.3 eV on Co)", "starting_structure": "a calculated one from the Alexandria database"}, "values": {"sites": {"Rb": {"Vzz_1e21_V_per_m2": 0.106, "asymmetry": 0.02, "isotope": "87Rb", "quadrupole_coupling_size_MHz": 0.341, "highest_NQR_line_MHz": 0.171}, "Zn": {"Vzz_1e21_V_per_m2": -0.067, "asymmetry": 0.05, "isotope": "67Zn", "quadrupole_coupling_size_MHz": 0.198, "highest_NQR_line_MHz": 0.059}, "Co": {"Vzz_1e21_V_per_m2": 9.04, "asymmetry": 0.0, "isotope": "59Co", "quadrupole_coupling_size_MHz": 91.9, "highest_NQR_line_MHz": 19.7}, "F": {"Vzz_1e21_V_per_m2": 9.81, "asymmetry": 0.07, "Vzz_axis": "along ⟨100⟩ (along its bonds to Co and Zn)"}}}, "ground_state": {"method": "r²SCAN+U", "program": "dft", "energy_above_hull_meV_per_atom": 2, "magnetic_order": "antiferromagnetic"}, "notes_on_the_results": {"notes": ["Among the atoms of F, Vzz lies along 3 different directions.", "By Löwdin's projections, F's p orbital along the axis of Vzz holds 1.86 electrons, and the two across it 1.97 each on average. These counts move charge from anions to cations, so they compare only between sites with like neighbours, and to about 0.03 electron. In our tests an imbalance of under 0.2 electron followed the gradient poorly.", "The remaining notes are on the crystal's structure and ground state.", "The crystal's relaxation began in space group I4/mmm with 10 atoms in the primitive cell, and ended within 0.03 Å of the higher symmetry of space group Fm-3m.", "The electrons with a U may settle in several states, and this is the lowest that a search found in this cell."]}, "run_times": {"this_property": ["r²SCAN+U single point with electric field gradients (20 atoms, 150 k-points, spin-polarised): 64 s on 16 vCPUs (Intel Xeon).", "r²SCAN+U single point (20 atoms, 150 k-points, spin-polarised): 71 s on 16 vCPUs (Intel Xeon).", "Together these used 36 vCPU-minutes."]}}